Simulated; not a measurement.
{"formula": "CuAlSnSe4", "space_group": "I-4", "property": "point defect", "of": {"defect": "Se vacancy"}, "method": {"name": "r²SCAN+rVV10 supercell at one k-point, searched from several starting structures in PBEsol, corrected for its size, and set against HSE06's band edges", "program": "VASP 6.6.1, with our DFT code for the band edges and the permittivity, and pydefect 0.10.1 for the correction", "known_error": "Seven anion vacancies' levels were 0.6 eV from measured ones on average; formation energies were 0.5 eV off for Schottky and Frenkel pairs, nearly all in halides, and a like calculation of neutral oxygen vacancies was 0.8 eV off."}, "notes": ["Charges from +2 to 0 were calculated, in a supercell of 56 atoms whose images lie 11.1 Å apart. There, at one mean-value k-point, away from Γ, VASP relaxed six defect structures with PBEsol, and then, with r²SCAN+rVV10, the best at each charge that the defect held. A relaxation stops, often at its first step in the second functional, once it is predicted to gain under 4 meV more in the first or 8 meV in the second, and that gain is counted. One that runs out of steps may have up to 50 meV left. The size correction (after Kumagai and Oba) uses a static permittivity of 10.0 to 11.6 by axis.", "The remaining notes are on the crystal's structure and ground state.", "r²SCAN+rVV10 puts Cu's and Ag's filled d levels too high, so such a compound's gap is typically 0.6 to 1.1 eV too narrow, and can close."], "caution": "Some of these results are doubtful; see the notes after them.", "values": {"host_band_gap_eV": 1.59, "stable_charges": null, "transition_levels": null, "formation_energy_with_fermi_level_at_valence_band_top_eV": {"0": 1.77}, "formation_energy_with_fermi_level_in_mid_gap_eV": 1.77, "growth_for_these_energies": {"favours_the_defect": "most", "chemical_potentials_from_elements_at_0_K_eV": {"Se": -0.37}, "in_equilibrium_with": ["the phases into which the crystal would decompose, in its place", "solid SnSe₂ from the Materials Project", "solid SnSe from the Materials Project"]}, "opposite_growth": {"chemical_potentials_from_elements_at_0_K_eV": {"Se": 0.0}, "in_equilibrium_with": ["the phases into which the crystal would decompose, in its place", "elemental Se"], "adds_to_formation_energy_eV": 0.37}}, "structure": {"cell": {"a": 5.561, "c": 11.12}, "sites": [["Cu", "2a", 0, 0, 0], ["Al", "2b", 0, 0, 0.5], ["Sn", "2c", 0, 0.5, 0.25], ["Se", "8g", 0.2257, 0.2719, 0.6244]], "relaxed_in": "r²SCAN+rVV10", "starting_structure": "a calculated one from the Materials Project"}, "ground_state": {"method": "r²SCAN+rVV10", "program": "our DFT code", "energy_above_hull_meV_per_atom": 11, "magnetic_order": "none"}, "notes_on_the_results": {"notes": ["Aligned by the mean electrostatic potential, HSE06's valence-band top lies 0.49 eV below r²SCAN+rVV10's, and its conduction-band bottom 0.18 eV above r²SCAN+rVV10's, whose gap is 0.92 eV with the supercell's settings. These values leave out spin–orbit coupling, which narrows the ground state's gap by 0.04 eV. Unless it is said below, a deep level stays put while those edges move, so its depth changes by that edge's shift.", "The defect is neutral at every Fermi level, with no level in the gap.", "At a charge of 0, its nearest Al (at first 2.40 Å away) moves about 0.15 Å inwards, its nearest Cu (at first 2.42 Å away) moves about 0.65 Å outwards, and its nearest Sn (at first 2.56 Å away) moves about 0.5 Å inwards.", "These energies put the crystal 11 meV per atom above its competing phases of other formulas, which is within the functional's error, so it is taken as level with them, which narrows the chemical potentials' range or fixes them.", "No run was made at a negative charge, since the search stops where PBEsol shows no level of the defect's own for more electrons, so such a state isn't ruled out.", "A separate search, for the crystal's doping limits, found this defect lower, with a formation energy at the valence-band top of 4.77 eV at a charge of −2. So which charges are stable isn't settled, nor is any level or energy that this undercuts.", "These numbers aren't settled, and are only for information. The charges that came out stable are 0."]}, "run_times": {"this_property": ["Our DFT code, r²SCAN single point, 2 runs (7 atoms): 9 s (4×4×4 k-mesh) and 14 s (245 k-points) on 4 vCPUs (AMD EPYC).", "Our DFT code, r²SCAN single point with band energies, 2 runs (7 atoms, 128 k-points): 9 s (bands at 3 k-points) and 23 s (bands at 126 k-points) on 4 vCPUs (AMD EPYC).", "Our DFT code, HSE06 single point with band energies (7 atoms, 5×5×5 k-mesh, bands at 2 k-points): 74 s on 16 vCPUs (Intel Xeon).", "Our DFT code, r²SCAN single point with band energies (7 atoms, 128 k-points, bands at 4 k-points): 13 s on 4 vCPUs (Intel Xeon).", "Our DFT code, r²SCAN DFPT Γ-point phonons, permittivity and Born charges with their ground state (7 atoms, 128 k-points, 432-point k-mesh for the density and further k-points of its own for the field's response): 2.2 min on 16 vCPUs (Intel Xeon).", "pydefect, finite-size charge corrections, 3 runs: 2 s each on 4 vCPUs (AMD EPYC), summing to 6 s.", "Its runs, timed or not, include those on the perfect crystal, and any on an element, but not those behind its hull of competing phases."]}}